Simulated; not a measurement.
{"formula": "BaSr7MnFe7O24", "space_group": "R3m", "property": "Bader charges", "method": {"name": "r²SCAN+U (U = 1.7 eV on Mn and 2.5 eV on Fe), with Bader's analysis of the density", "program": "our DFT code", "known_error": "In our tests on over 100 crystals, our DFT code's and VASP's mean charges of an element differed by 0.01 e in the median, and by about 0.3 e at most, in perchlorates, where our DFT code's match a calculation with all the electrons."}, "notes": ["A Bader charge is not an oxidation state: in a salt it's usually smaller, and in an alloy it also counts how the atoms share the space.", "Our own script averages the atoms' charges, and gives any maximum of the density on a bond between two like atoms of a non-metal or metalloid to those atoms.", "Electrons between the atoms, as in an electride, count as an atom's unless the density has a maximum there.", "The remaining notes are on the crystal's structure and ground state.", "r²SCAN+U can choose the wrong magnetic order, or give one to a crystal that really has none."], "caution": "The crystal's structure or ground state is in some doubt; see the notes after the results.", "structure": {"cell": {"a": 10.92, "c": 13.374}, "sites": [["Ba", "3a", 0, 0, 0.0001], ["Sr", "3a", 0, 0, 0.4991], ["Sr", "9b", 0.1663, 0.8337, 0.3329], ["Sr", "9b", 0.167, 0.833, 0.8333], ["Mn", "3a", 0, 0, 0.2508], ["Fe", "3a", 0, 0, 0.7486], ["Fe", "9b", 0.1658, 0.8342, 0.5827], ["Fe", "9b", 0.1674, 0.8326, 0.0835], ["O", "9b", 0.0843, 0.9157, 0.1695], ["O", "9b", 0.0829, 0.9171, 0.6657], ["O", "9b", 0.2487, 0.7513, 0.4972], ["O", "9b", 0.2507, 0.7493, 1.0001], ["O", "18c", 0.0016, 0.2497, 0.5005], ["O", "18c", 0.0803, 0.4119, 0.6657]], "relaxed_in": "r²SCAN+U (U = 1.7 eV on Mn and 2.5 eV on Fe)", "starting_structure": "a calculated one from the Materials Project"}, "values": {"mean_charges_e": {"Ba": 1.57, "Sr": 1.63, "Mn": 1.97, "Fe": 1.96, "O": -1.2}, "mean_basin_volumes_Å3": {"Ba": 19.3, "Sr": 15.0, "Mn": 6.7, "Fe": 6.7, "O": 11.8}}, "ground_state": {"method": "r²SCAN+U", "program": "our DFT code", "energy_above_hull_meV_per_atom": 16, "magnetic_order": "ferromagnetic"}, "notes_on_the_results": {"notes": ["The remaining notes are on the crystal's structure and ground state.", "The crystal comes out as a metal with its U, which suits insulators: a U favours moments, and an order of charges or orbitals that would open a gap can be missed."]}, "run_times": {"this_property": ["Our DFT code, r²SCAN+U single point with Bader charges (40 atoms, 256 k-points, spin-polarised): 3.0 min on 16 vCPUs (AMD EPYC)."]}}